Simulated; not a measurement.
{"formula": "KIO3", "space_group": "R3c", "property": "surface energy and band edges", "of": {"face": "(1 1 -2 6)", "terminations": ["half a plane of O, with O at 0.24 Å and 2 I at 0.32 Å beneath it as cut", "half a plane of O, with O at 0.24 Å and 2 K at 0.63 Å beneath it as cut"]}, "method": {"name": "r²SCAN on a slab", "program": "dft"}, "notes": ["The cut leaves half of one plane on each side, and a face that ends in a whole plane can have very different values.", "The cut breaks 18.0 K–O (2.82 to 3.44 Å) bonds per nm², for the two new faces together.", "The slab's two sides differ, so its energy and stress are their means, and any pair of numbers is in the order of the terminations.", "The slab is bare and stoichiometric. A learned potential (PET-OMat) chose its cut.", "The values leave out spin–orbit coupling.", "The remaining notes are on the crystal's structure and ground state.", "The gap in r²SCAN is typically 20 to 30% too narrow, by our tests.", "With spin–orbit coupling a gap in r²SCAN is usually too narrow, so it needn't be nearer the real one than the gap without."], "caution": "Some of these results are doubtful; see the notes after them.", "values": {"mean_surface_energy_J_per_m2": null, "ionisation_energy_eV": null, "electron_affinity_eV": null}, "structure": {"cell": {"a": 6.295, "c": 15.536}, "sites": [["K", "6a", 0, 0, 0], ["I", "6a", 0, 0, 0.2496], ["O", "18b", 0.047, 0.4632, 0.4711]], "relaxed_in": "r²SCAN", "starting_structure": "a calculated one from the Materials Project", "slab": {"atoms": 90, "thickness_A": 18.0, "surface_cell": {"a": 8.92, "b": 10.9, "gamma": 114.0}}}, "ground_state": {"method": "r²SCAN", "program": "dft", "energy_above_hull_meV_per_atom": 0, "magnetic_order": "none"}, "notes_on_the_results": {"notes": ["Those differ slightly, which adds to the error of any difference between the runs, and can by itself fail a check.", "As cut, the slab has an electric field inside, from a polar cut or from charge that passes between its sides, and it wasn't relaxed. Another termination of this face needn't have one. Such a field tilts a slab's levels, and makes its energy depend on its thickness. So its figures are unreliable, and none is given as a value."], "on_the_method": {"known_error": "None applies, since it gives no value."}}, "run_times": {"this_property": ["The learned potential PET-OMat, first guess at the structure, which DFT may not use (10 atoms): 12 s on 4 vCPUs (AMD EPYC).", "The learned potential PET-OMat, screening and relaxations of candidate slabs, 5 runs (at most 128 atoms): from 1.7 min (1 face) to 7.0 min (13 faces) on 16 vCPUs, summing to 17 min.", "r²SCAN single point, 15 runs: from 14 s (40 atoms, 16 k-points, cell with vacuum) to 17 min (100 atoms, 49 k-points, cell with vacuum) on 16 vCPUs (AMD EPYC), summing to 40 min.", "r²SCAN single point, 6 runs: from 14 s (10 atoms, 80 k-points) to 25 s (20 atoms, 40 k-points) on 4 vCPUs (AMD EPYC), summing to 1.8 min.", "r²SCAN relaxation in a fixed cell, 2 runs (6 k-points, cell with vacuum, 6 steps): 25 s (40 atoms) and 30 s (60 atoms) on 16 vCPUs (AMD EPYC).", "r²SCAN single point with band energies (60 atoms, 12 k-points, bands at 20 k-points, cell with vacuum): 86 s on 16 vCPUs (AMD EPYC).", "r²SCAN single point with band energies, 2 runs (10 atoms, bands at 1 k-point): 7 s (50 k-points) and 7 s (3×3×3 k-mesh) on 4 vCPUs (AMD EPYC).", "r²SCAN single point, 2 runs (50 atoms, cell with vacuum): 88 s (16 k-points) and 3.5 min (81 k-points) on 16 vCPUs (AMD EPYC).", "HSE06 single point (10 atoms, 3×3×3 k-mesh): 8 s on 16 vCPUs (AMD EPYC).", "Together these used 17 vCPU-hours.", "These runs were for 6 cuts of its faces together."]}}